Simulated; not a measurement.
{"formula": "P3N5", "space_group": "C2/c", "property": "point defect", "of": {"defect": "interstitial H"}, "method": {"name": "HSE06 supercell at one k-point, with the atoms held where r²SCAN left them after a search in PBEsol, and corrected for its size", "program": "VASP 6.6.1, with our DFT code for the band gap and the permittivities, and pydefect 0.10.1 for the correction", "known_error": "Hydrogen's levels were 0.09 eV from measured ones on average in eight semiconductors, though in wide gaps it came out deep where a shallow state is also seen."}, "notes": ["Charges from +1 to −1 were calculated, in a supercell of 80 atoms whose images lie 9.7 Å apart. There, at one mean-value k-point, away from Γ, VASP relaxed twelve defect structures with PBEsol, and then, with r²SCAN, the best at each charge that the defect held. A relaxation stops, often at its first step in the second functional, once it is predicted to gain under 4 meV more in the first or 8 meV in the second, and that gain is counted. One that runs out of steps may have up to 50 meV left. The size correction (after Kumagai and Oba) uses a static permittivity of 7.7 to 8.7 by axis.", "Only its likeliest places were calculated, so a lower one may have been missed. Only the nearest neighbours are listed, so longer bonds may be left out.", "The remaining notes are on the crystal's structure and ground state.", "A measured crystal that otherwise matches it is reported with a distortion to a lower symmetry, which the calculated one lacks.", "The gap in r²SCAN is typically 20 to 30% too narrow, by our tests."], "caution": "Some of these results are doubtful; see the notes after them.", "structure": {"cell": {"a": 8.132, "b": 5.862, "c": 9.183, "beta": 115.73}, "sites": [["P", "4e", 0, 0.4825, 0.25], ["P", "8f", 0.134, 0.2041, 0.0551], ["N", "4a", 0, 0, 0], ["N", "8f", 0.1315, 0.3612, 0.1914], ["N", "8f", 0.1448, 0.3554, 0.9001]], "relaxed_in": "r²SCAN", "starting_structure": "a measured one from the Crystallography Open Database"}, "values": {"host_band_gap_eV": 5.06, "stable_charges": [1, -1], "transition_levels": [{"charges": "+1/-1", "above_valence_band_eV": 2.6, "below_conduction_band_eV": 2.45}]}, "ground_state": {"method": "r²SCAN", "program": "our DFT code", "energy_above_hull_meV_per_atom": 0, "magnetic_order": "none"}, "notes_on_the_results": {"notes": ["VASP then ran HSE06 on four of the defect's structures and on the perfect cell, with the atoms held. Those are the states that were stable in r²SCAN or might become so, and the hybrid hasn't tested any other charge. The valence-band top is the perfect cell's highest level, moved by r²SCAN's step from its k-point to the true top, and the gap of 5.1 eV is HSE06's by our DFT code.", "As the Fermi level rises through the gap, the defect's charge goes from +1 to −1. (+1/−1) lies 2.60 eV above the valence-band top and 2.45 eV below the conduction-band bottom. It takes more than one electron at once (negative U), and there the charge 0 lies 1.10 eV higher.", "Counting from the valence-band top, the study from r²SCAN's energies, in the same gap, has (+1/−1) at 2.52 eV.", "At a charge of +1, it has 1 N at 1.03 Å. At a charge of −1, it has 1 P at 1.41 Å.", "HSE06 often makes so wide a gap too narrow, by a few tenths of an eV or, in the widest, by over 2 eV, so levels may lie further from one edge or both than is given, and one just inside the true gap may be missed.", "The remaining notes are on the crystal's structure and ground state.", "The crystal's relaxation began in space group Cc with 16 atoms in the primitive cell, and ended within 0.03 Å of the higher symmetry of space group C2/c."]}, "run_times": {"this_property": ["Our DFT code, r²SCAN single point (16 atoms, 50 k-points): 17 s on 4 vCPUs (Intel Xeon).", "Our DFT code, r²SCAN single point (16 atoms, 192 k-points): 9 s on 16 vCPUs (AMD EPYC).", "Our DFT code, HSE06 single point with band energies (16 atoms, 30 k-points, bands at 2 k-points): 54 s on 16 vCPUs (AMD EPYC).", "Our DFT code, r²SCAN single point with band energies (16 atoms, 120 k-points, bands at 4 k-points): 15 s on 4 vCPUs (AMD EPYC).", "Our DFT code, r²SCAN DFPT Γ-point phonons, permittivity and Born charges with their ground state (16 atoms, 50 k-points, further k-points of its own for the field's response): 37 s on 16 vCPUs (AMD EPYC).", "pydefect, finite-size charge corrections, 20 runs: 2 to 4 s each on 4 vCPUs, summing to 59 s.", "Its runs, timed or not, include those on the perfect crystal, and the semilocal search for the defect's structures."]}}